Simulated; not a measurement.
{"formula": "K2PbP4O12", "space_group": "I-4", "property": "lattice thermal conductivity", "of": {"temperature_K": 300}, "method": {"name": "the phonons' Boltzmann equation with three-phonon, four-phonon and isotope scattering, and wave-like tunnelling between branches, on forces from r²SCAN", "program": "The DFT code, and phono3py 4.13, with our own scripts for the force constants, the four-phonon rates and the isotopes' scattering", "known_error": "In our test of r²SCAN near 300 K on 7 crystals with such strongly damped phonons, it was typically a factor of 1.4 from the measured value, and mostly too low. Our first tests had four-phonon rates from the quartic constants alone. With this record's method, on r²SCAN's or r²SCAN+rVV10's forces from the DFT code, 68 crystals' conductivities near 300 K lay a median of 12% above their measured values, and missed them by a factor of 1.3 on average. Most of those have no molecular ion."}, "notes": ["The crystal is taken as perfectly ordered, and any mixing of its elements on one kind of site, as in a solid solution, would usually lower the conductivity, and greatly if their masses differ widely.", "The conductivity is a mean over directions, for the perfect lattice as it is at 0 K, whether or not that survives to this temperature.", "The force constants were fitted to the forces in 74 randomly displaced supercells, with Born charges found by perturbation theory with r²SCAN.", "The strongest bonds set the cubic forces' share, which says little of a loosely held atom.", "The carriers' medians are weighted by the heat that each mode carries, and that of the free path needn't be the product of the other two. These medians follow whichever modes still carry the heat, so more scattering can raise them.", "Branches are counted from the lowest at each wavevector.", "The phonons' mesh has 490 wavevectors, and a listed mode's share of the heat is that of all its equivalent wavevectors together. The modes nearest Γ also stand for the longer waves that the mesh misses, so their shares, and those of the lowest frequencies, depend on the mesh.", "Tunnelling between branches is in the conductivity, and is left out of the shares of the heat and of the medians.", "Wavevectors q are in the reciprocal axes of the conventional cell.", "The vibrations are calculated without spin–orbit coupling, which can shift them with such heavy atoms.", "The remaining notes are on the crystal's structure and ground state.", "The gap in r²SCAN is typically 20 to 30% too narrow, by our tests.", "With spin–orbit coupling a gap in r²SCAN is usually too narrow, so it needn't be nearer the real one than the gap without."], "caution": "Some of these results are doubtful; see the notes after them.", "structure": {"cell": {"a": 7.423, "c": 10.276}, "sites": [["K", "4e", 0, 0, 0.1729], ["Pb", "2c", 0, 0.5, 0.25], ["P", "8g", 0.1577, 0.2214, 0.5351], ["O", "8g", 0.0557, 0.8019, 0.562], ["O", "8g", 0.1105, 0.6959, 0.0381], ["O", "8g", 0.1919, 0.7578, 0.3348]], "relaxed_in": "r²SCAN", "starting_structure": "a calculated one from the Materials Cloud three-dimensional crystals database, as copied in the data set Massive Atomic Diversity"}, "values": {"conductivity_W_per_m_K": 0.71, "conductivity_by_axis_W_per_m_K": {"a": 0.74, "b": 0.74, "c": 0.65}, "isotopically_pure_conductivity_W_per_m_K": 0.71, "conductivity_in_100_nm_grains_W_per_m_K": 0.66, "conductivity_by_axis_within_one_100_nm_grain_W_per_m_K": {"a": 0.69, "b": 0.69, "c": 0.6}, "frequency_below_which_heat_is_carried_in_100_nm_grains_cm-1": {"50%": 44, "90%": 505}, "percent_of_heat_by_the_lowest_three_branches_in_100_nm_grains": 66, "lattice_thermal_diffusivity_mm2_per_s": 0.38, "isochoric_heat_capacity_MJ_per_m3_K": 1.87, "heat_carriers": {"median_free_path_nm": null, "median_speed_km_per_s": 2.0, "median_lifetime_ps": null, "percent_of_heat_capacity_that_carries_half_the_heat": null}, "frequency_below_which_heat_is_carried_cm-1": {"50%": 40, "90%": 494}, "percent_of_heat_by_frequency_cm-1": {"0 to 100": 77, "100 to 200": 9, "200 to 300": 1, "300 to 400": 3, "400 to 500": 2, "500 to 600": 7, "over 600": 3}, "percent_of_heat_by_branch": {"1": 15, "2": 31, "3": 23, "4": 1, "5": 2, "6": 2, "7 to 57": 25}, "modes_that_carry_the_most_heat": [{"branch": 3, "at": "q = (1/7, 0, 0)", "equivalent_wavevectors": 4, "frequency_cm-1": 26, "speed_km_per_s": 3.9, "lifetime_ps": null, "percent_of_heat": null}, {"branch": 2, "at": "q = (1/7, 0, 1/5)", "equivalent_wavevectors": 8, "frequency_cm-1": 23, "speed_km_per_s": 2.3, "lifetime_ps": null, "percent_of_heat": null}, {"branch": 3, "at": "q = (1/7, 0, 1/5)", "equivalent_wavevectors": 8, "frequency_cm-1": 35, "speed_km_per_s": 3.6, "lifetime_ps": null, "percent_of_heat": null}, {"branch": 3, "at": "q = (0, 0, 1/5)", "equivalent_wavevectors": 2, "frequency_cm-1": 27, "speed_km_per_s": 4.0, "lifetime_ps": null, "percent_of_heat": null}, {"branch": 2, "at": "q = (1/7, 1/7, 0)", "equivalent_wavevectors": 4, "frequency_cm-1": 22, "speed_km_per_s": 2.5, "lifetime_ps": null, "percent_of_heat": null}, {"branch": 2, "at": "q = (1/7, 1/7, 1/5)", "equivalent_wavevectors": 8, "frequency_cm-1": 29, "speed_km_per_s": 2.5, "lifetime_ps": null, "percent_of_heat": null}, {"branch": 2, "at": "q = (1/7, 0, 0)", "equivalent_wavevectors": 4, "frequency_cm-1": 16, "speed_km_per_s": 2.4, "lifetime_ps": null, "percent_of_heat": null}, {"branch": 3, "at": "q = (1/7, 1/7, 1/5)", "equivalent_wavevectors": 8, "frequency_cm-1": 41, "speed_km_per_s": 3.1, "lifetime_ps": null, "percent_of_heat": null}], "heat_capacity_weighted_anharmonic_linewidth_percent_of_frequency": 4.1, "cubic_forces_at_classical_thermal_displacements_percent_of_harmonic": 14, "four_phonon_percent_of_heat_carrying_phonons_scattering": 9, "tunnelling_percent_of_conductivity": 33}, "ground_state": {"method": "r²SCAN", "program": "dft", "energy_above_hull_meV_per_atom": 0, "magnetic_order": "none"}, "notes_on_the_results": {"notes": ["The isotopes' scattering is by Tamura's formula, with each atom's density of modes from our own sum over 17,543 wavevectors, in place of phono3py's widths.", "The four-phonon rates are our own sum of the golden rule. Beside the quartic constants, their amplitude has the cubic ones in second order, which cancel much of the quartic term where stiff bonds swing.", "Resonances, which the three-phonon rates already count, are subtracted from the four-phonon ones, and a rate that then falls below zero is set to zero.", "In a piezoelectric crystal single modes' lifetimes are sensitive to the dynamical quadrupoles, which are left out. So the listed modes have no lifetimes or shares of the heat, and only the speed is given for the carriers.", "The conductivity would be 8% higher without four-phonon scattering, and unchanged in the relaxation-time approximation.", "Our own correction for the longest sound waves, which phono3py's mesh samples poorly, gives 9% of the conductivity.", "The grains' walls are taken to scatter every phonon. The conductivity in grains includes 0.23 W/(m K) of tunnelling, which was calculated again with the walls' scattering added to the modes' widths. The values by axis within one grain include tunnelling.", "Tunnelling isn't calculated again for the mean values without four-phonon scattering and with one isotope of each element, but is held at 0.23 W/(m K).", "By the fitted force constants, the lowest optical mode at Γ is 63 cm⁻¹, moving the atoms mostly perpendicular to c, with 73% of its kinetic energy on K and 16% on Pb; and the lowest mode of the waves that double the cell, at q = (1/2, 0, 1/2), is 42 cm⁻¹, moving the atoms mostly perpendicular to c, with 52% of its kinetic energy on Pb, 25% on O and 16% on P. A mode can be low because its atoms are heavy, so these shares needn't show which atom is held most loosely.", "At 300 K its phonons are strongly damped. Heat then also shifts their frequencies, which is left out, and can change the value by a third or more.", "A separate calculation of its harmonic spectrum, by frozen waves, found no imaginary mode at its own wavevectors.", "The remaining notes are on the crystal's structure and ground state.", "Learned potentials relaxed some other structures of this formula and put them higher, and DFT didn't calculate them, so one may still be lower."]}, "run_times": {"this_property": ["Drawing of randomly displaced supercells: 2 s on 4 vCPUs (AMD EPYC).", "r²SCAN single point, 54 runs: from 7 s (95 atoms, 2 k-points) to 28 s (95 atoms, 9 k-points) on 16 vCPUs (AMD EPYC), summing to 10 min.", "r²SCAN single point, 24 runs: from 15 s to 21 s (both of those: 57 atoms, 4 k-points) on 4 vCPUs, summing to 7.1 min.", "r²SCAN DFPT permittivity and Born charges with their ground state (19 atoms, 3×3×3 k-mesh, further k-points of its own for the field's response): 10 s on 16 vCPUs (AMD EPYC).", "phono3py and our own script, phonon Boltzmann transport with three-phonon scattering and randomly sampled four-phonon processes, after a fit of force constants to given forces (19 atoms, 490 three-phonon q-points): 16 min on 16 vCPUs (AMD EPYC).", "Together these used 7.5 vCPU-hours."]}}